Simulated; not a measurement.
{"formula": "Mn(SO4)F", "space_group": "P-1", "property": "electric field gradients and quadrupole couplings", "method": {"name": "r²SCAN+U (U = 1.7 eV on Mn)", "program": "dft", "known_error": "In our tests on 74 crystals, none a known magnet or with a U, 83 quadrupole couplings lay typically 10% from the measured ones, but small ones can be far off, and in four salts with nearly degenerate d orbitals Fe's Mössbauer splittings were mostly 1.6 to 3 times too large."}, "notes": ["The gradients are for atoms at rest. Vzz is the tensor's principal value of largest size. A coupling is the size of eQVzz/h, for the isotope's tabulated quadrupole moment Q (Stone, IAEA, INDC(NDS)-0833, 2021). A site's number counts its element's sites in the structure's order.", "The gradients are those of the magnetic state, whose order, uneven filling of the orbitals or slight distortion can give a site a gradient or an asymmetry that the structure's symmetry forbids. Where it makes a site's atoms differ, the largest is given. An NQR line leaves out the hyperfine field of that order, which would split it.", "The remaining notes are on the crystal's structure and ground state.", "In our tests on oxides, the gap in r²SCAN with a U missed measured ones by 0.5 eV on average, and was about as often too wide as too narrow.", "r²SCAN+U can choose the wrong magnetic order, or give one to a crystal that really has none."], "caution": "Some of these results are doubtful; see the notes after them.", "structure": {"cell": {"a": 5.035, "b": 5.305, "c": 7.36, "alpha": 110.17, "beta": 109.55, "gamma": 92.02}, "sites": [["Mn", "1a", 0, 0, 0], ["Mn", "1h", 0.5, 0.5, 0.5], ["S", "2i", 0.1357, 0.4305, 0.7559], ["O", "2i", 0.1595, 0.2888, 0.8954], ["O", "2i", 0.1511, 0.6536, 0.4141], ["O", "2i", 0.2023, 0.73, 0.8685], ["O", "2i", 0.354, 0.3525, 0.6594], ["F", "2i", 0.3161, 0.1382, 0.2426]], "relaxed_in": "r²SCAN+U (U = 1.7 eV on Mn)", "starting_structure": "a guess, made by putting other elements into another crystal's structure, and relaxing or resizing it with learned potentials"}, "values": {"sites": {"Mn1": {"Vzz_1e21_V_per_m2": -3.43, "asymmetry": 0.89, "Vzz_axis": "at 85° to its shortest bond (to F)", "isotope": "55Mn", "quadrupole_coupling_size_MHz": 27.4, "highest_NQR_line_MHz": 7.37}, "Mn2": {"Vzz_1e21_V_per_m2": -5.21, "asymmetry": 0.6, "Vzz_axis": "towards a neighbouring F", "isotope": "55Mn", "quadrupole_coupling_size_MHz": 41.6, "highest_NQR_line_MHz": 11.7}, "S": {"Vzz_1e21_V_per_m2": -2.17, "asymmetry": 0.28, "isotope": "33S", "quadrupole_coupling_size_MHz": 3.64, "highest_NQR_line_MHz": 1.84}, "O1": {"Vzz_1e21_V_per_m2": 13.9, "asymmetry": 0.05, "isotope": "17O", "quadrupole_coupling_size_MHz": 8.59, "highest_NQR_line_MHz": 2.57}, "O2": {"Vzz_1e21_V_per_m2": 14.7, "asymmetry": 0.31, "isotope": "17O", "quadrupole_coupling_size_MHz": 9.08, "highest_NQR_line_MHz": 2.67}, "O3": {"Vzz_1e21_V_per_m2": 14.2, "asymmetry": 0.34, "isotope": "17O", "quadrupole_coupling_size_MHz": 8.82, "highest_NQR_line_MHz": 2.59}, "O4": {"Vzz_1e21_V_per_m2": 14.3, "asymmetry": 0.37, "isotope": "17O", "quadrupole_coupling_size_MHz": 8.88, "highest_NQR_line_MHz": 2.6}, "F": {"Vzz_1e21_V_per_m2": 13.4, "asymmetry": 0.19}}}, "ground_state": {"method": "r²SCAN+U", "program": "dft", "energy_above_hull_meV_per_atom": 0, "magnetic_order": "ferromagnetic"}, "notes_on_the_results": {"notes": ["By Löwdin's projections, Mn1's d orbitals hold 4.89 electrons, and dxy + dx²−y² − (dxz + dyz)/2 − dz² is −0.42, with z along the axis of Vzz; Mn2's d orbitals hold 4.91 electrons, and dxy + dx²−y² − (dxz + dyz)/2 − dz² is −0.39, with z along the axis of Vzz. These counts move charge from anions to cations, so they compare only between sites with like neighbours, and to about 0.03 electron. A positive imbalance makes Vzz more positive, but uneven p orbitals, which aren't counted, often outweigh it.", "Where the asymmetry is near 1, Vzz's sign and axis say little.", "The remaining notes are on the crystal's structure and ground state.", "The crystal's relaxation moved far from the starting structure.", "The electrons with a U may settle in several states, and this is the lowest that a search found in this cell."]}, "run_times": {"this_property": ["r²SCAN+U single point with electric field gradients (14 atoms, 384 k-points, spin-polarised): 42 s on 16 vCPUs (AMD EPYC).", "r²SCAN+U single point (14 atoms, 384 k-points, spin-polarised): 45 s on 16 vCPUs (AMD EPYC).", "Together these used 23 vCPU-minutes."]}}